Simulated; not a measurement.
{"formula": "AgCuF6", "space_group": "P312", "property": "effective masses", "method": {"name": "r²SCAN without spin–orbit coupling or phonons, as the bare bands' conductivity masses, averaged over each edge's carriers at 300 K", "program": "The DFT code and BoltzTraP2 26.3.1", "known_error": "We have no test on magnets, whose masses depend strongly on the functional."}, "notes": ["A carrier's mass is the harmonic mean over directions.", "The distance to the next band is the least at one k-point, among the states within 0.1 eV of the edge.", "A density-of-states mass is that of one band with both spins which would hold as many carriers.", "The moments are held in their order, which a real crystal may have lost at 300 K. Another order, even of nearly the same energy, can halve or double a heavy mass.", "Coordinates of k are in the reciprocal axes of the conventional cell.", "The remaining notes are on the crystal's structure and ground state.", "r²SCAN can choose the wrong magnetic order, or give one to a crystal that really has none."], "caution": "Some of these results are doubtful; see the notes after them.", "structure": {"cell": {"a": 4.852, "c": 4.649}, "sites": [["Ag", "1a", 0, 0, 0], ["Cu", "1d", "1/3", "2/3", 0.5], ["F", "6l", 0.019, 0.3515, 0.2635]], "relaxed_in": "r²SCAN", "starting_structure": "a calculated one from the Alexandria database"}, "values": {"electron_mass_mₑ": 2.4, "electron_masses_by_direction_mₑ": {"in the ab plane": 2.8, "along c": 1.9}, "electron_density_of_states_mass_mₑ": 2.3, "effective_density_of_conduction_states_at_300_K_per_cm3": 8.9e+19, "conduction_bottom_at": "near k = (0.66, −0.33, 0.35)", "distance_to_the_next_conduction_band_of_its_spin_eV": 0.1, "distance_to_the_conduction_bottom_of_the_other_spin_eV": 0.39, "hole_mass_mₑ": 1.8, "hole_masses_by_direction_mₑ": {"in the ab plane": 1.9, "along c": 1.7}, "hole_density_of_states_mass_mₑ": 1.8, "effective_density_of_valence_states_at_300_K_per_cm3": 5.8e+19, "valence_top_at": "near k = (0.34, 0.33, 0.14)", "distance_to_the_next_valence_band_of_its_spin_eV": 0.29, "distance_to_the_valence_top_of_the_other_spin_eV": 0.49}, "ground_state": {"method": "r²SCAN", "program": "dft", "energy_above_hull_meV_per_atom": 12, "magnetic_order": "ferrimagnetic"}, "notes_on_the_results": {"notes": ["The gap of these bands, 0.75 eV, is well under HSE06's, 2.26, but HSE06 can overstate the gaps of such compounds, so either may be the nearer.", "The remaining notes are on the crystal's structure and ground state.", "Another structure of this formula, one from Alexandria in space group R-3, lies 11 meV per atom below the crystal.", "Without a U, the gap in r²SCAN of a compound with moments on an open d shell can be several times too narrow."]}, "run_times": {"this_property": ["r²SCAN single point with band energies, 4 runs (8 atoms, 8×8×8 k-mesh, spin-polarised): from 17 s (bands at 88 k-points) to 23 s (bands at 320 k-points) on 16 vCPUs (AMD EPYC), summing to 78 s.", "r²SCAN single point with band energies, 2 runs (8 atoms, 8×8×8 k-mesh, spin-polarised): 23 s (bands at 2 k-points) and 27 s (bands at 31 k-points) on 4 vCPUs (AMD EPYC).", "BoltzTraP2, band interpolation and Boltzmann transport (8 atoms, 7 bands, 376 irreducible k-points): 10 s on 4 vCPUs (AMD EPYC).", "Together these used 25 vCPU-minutes."]}}